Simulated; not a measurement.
{"title": "The residual resistivity of TiSi2 (C54) with Sb on sites of Si, 11.9 for each 100 of all its sites, which is 18% of its Si sites", "composition, at.%": {"Ti": 33.3, "Si": 54.8, "Sb": 11.9}, "the perfect crystal": "TiSi2 (C54), Fddd (70)", "series": ["The residual resistivity of TiSi2 (C54) with Sb on sites of Si", "The residual resistivity of TiSi2 (C54) with defects, about 12 for each 100 of all the crystal's sites", "The residual resistivity of silicides with Sb on sites of Si, about 12 for each 100 of all the crystal's sites"], "method": "The Kubo–Greenwood formula, summed by our own script on the levels and velocities of plane-wave PAW DFT in VASP 6.6.1, in r²SCAN, PBEsol and LDA, all on structures that PBEsol relaxed at 400 eV on 2×2×2 k-points. Each method has one self-consistent run on each cell, on 8 other inequivalent k-points, at 400 eV, with a Gaussian smearing of 0.1 eV and the PBE PAW datasets Si, Ti_pv and Sb. The runs have no spin, and no moments were tried. A periodic cell conducts perfectly by itself, so each one's conductivity, as a mean over directions, was summed with an added scattering rate η of 0.1 to 0.5 eV (a Lorentzian's half width), and fitted to 1/(ρ + aη) + cη. The result is the cells' mean ρ, and the extrapolation is our own. The atoms are at rest, so it leaves out phonons, as well as grain boundaries, surfaces, spin–orbit coupling and localisation beyond the cell.", "structures found by": "Three supercells of different shapes each had 70 Ti and 140 Si sites. In each, 25 random Si atoms were replaced by Sb. Each cell was shaken and relaxed on the learned potential PET-MAD, and PBEsol then relaxed its atoms and its cell. The disorder is frozen in, and wasn't annealed. We didn't calculate whether the crystal would hold so much, or would hold it in this form, so a real film may instead have other defects, clusters or a second phase.", "our tests": "We compared about 680 of our results with about 3 defects for each 100 sites, in PBEsol, with the dilute limit by another method and program, which they needn't match exactly. In hosts with ample carriers, about 530 defects with no spin gave a median of 0.99 times that limit, with four fifths between 0.78 and 1.22 times, and all between 0.3 and 2.5. Another 70 weak scatterers, whose limit is under 5 µΩ·cm, gave 0.8 to 2.3 times, and 34 that were run with spin 0.2 to 1.9. In semimetals and other hosts with few carriers, 46 gave 0.1 to 3.3 times. That leaves out the cases that we call unresolved and ten whose guests lay in another place, and no larger amount was compared. The functionals share these errors, so their spread is no bound on them.", "lab check": "This method narrowly passed its lab check on crystals. r²SCAN (or PBEsol, for three with moments) was off by a factor of 1.32 on average, where our limit for passing is 1.35, against the measured residual resistivities of 21 crystals with 2 to 26% of vacancies or solutes. It gave 0.6 to 1.3 times the measured value, but 3.5 times for one nitride whose perfect crystal is unstable. It put in the right order all ten pairs that differ only in amount, and whose measured values differ by over 20%. None had interstitials or exchanged atoms, and none was of NiAl, TiN, Ru, Mo, Rh or Ir.", "doubts": ["Some of these results are doubtful; see the notes after them."], "results": {"r²SCAN": {"the residual resistivity, in µΩ·cm": 17.0, "the same from each cell alone, µΩ·cm": [12.9, 18.5, 19.6], "the same from η of 0.2 to 0.6 eV, µΩ·cm": 25.8, "the same for the perfect crystal, which should give zero, µΩ·cm": 1.1, "states at the Fermi level, per eV and atom": 0.21, "the perfect crystal's states there": 0.36}, "PBEsol": {"the residual resistivity, in µΩ·cm": 17.6, "the same from each cell alone, µΩ·cm": [13.8, 18.4, 20.6], "the same from η of 0.2 to 0.6 eV, µΩ·cm": 27.5, "the same for the perfect crystal, which should give zero, µΩ·cm": 1.4, "states at the Fermi level, per eV and atom": 0.23, "the perfect crystal's states there": 0.39}, "LDA": {"the residual resistivity, in µΩ·cm": 17.9, "the same from each cell alone, µΩ·cm": [14.2, 18.5, 21.0], "the same from η of 0.2 to 0.6 eV, µΩ·cm": 28.0, "the same for the perfect crystal, which should give zero, µΩ·cm": 1.4, "states at the Fermi level, per eV and atom": 0.23, "the perfect crystal's states there": 0.4}}, "the methods' range, as % of their mean": 5, "the resistivity over the number of defects for each 100 of all the sites, µΩ·cm": {"r²SCAN": 1.4, "PBEsol": 1.5, "LDA": 1.5}, "each element's rough share of the states at the Fermi level within the atoms' spheres, in r²SCAN, %": {"Ti": 81, "Si": 15, "Sb": 5}, "the relaxed cells, in PBEsol": {"density, g/cm³": 5.08, "the perfect crystal's density, g/cm³": 4.18, "swelling over the perfect crystal with as many sites, % by volume (unsure by 0.5 points or more)": 8.7, "the largest principal strain of any cell against the perfect crystal, at equal volumes, % (unsure by up to 2 points)": 0.5, "rms move of the atoms from their sites, Å": 0.12, "shortest and typical distance from an atom of the first element to the nearest of the second, Å": {"Sb–Sb": [2.75, 3.03], "Sb–Ti": [2.58, 2.64], "Sb–Si": [2.58, 2.67], "Ti–Ti": [3.1, 3.19], "Ti–Si": [2.49, 2.55], "Si–Si": [2.39, 2.51]}}, "the first cell": {"vectors, Å": [[-4.886, -12.644, 4.364], [4.898, 4.202, 13.07], [-12.236, 8.432, 4.344]], "atoms, Å": [["Si", -15.89, -3.46, 10.86], ["Si", -3.77, -9.21, 6.59], ["Si", -14.7, -2.83, 13.0], ["Si", -2.5, -5.58, 8.75], ["Si", -3.71, -3.52, 6.51], ["Si", -3.75, -0.84, 6.53], ["Si", -2.58, -2.83, 8.59], ["Si", -2.46, 2.87, 8.73], ["Si", -1.29, 3.54, 6.56], ["Si", 0.04, 1.41, 8.8], ["Si", -4.92, -5.7, 13.11], ["Si", -3.78, -4.91, 10.92], ["Si", -2.33, -7.01, 13.21], ["Si", -2.36, -1.27, 13.07], ["Si", -1.13, -0.65, 10.88], ["Si", -0.04, -2.92, 13.16], ["Si", 0.04, 2.88, 13.04], ["Si", 1.17, 0.83, 10.9], ["Si", 1.21, 3.52, 10.91], ["Si", 2.33, 1.44, 13.06], ["Si", -2.32, -5.67, 17.31], ["Si", -1.21, -7.69, 15.31], ["Si", -1.19, -4.99, 15.24], ["Si", -4.88, -11.18, 4.37], ["Si", -5.1, -5.72, 4.52], ["Si", 1.11, -3.61, 15.24], ["Si", -2.59, -7.01, 4.26], ["Si", -2.5, -1.37, 4.38], ["Si", -1.21, -3.42, 2.16], ["Si", -1.38, -0.68, 2.26], ["Si", -12.36, 5.64, 8.61], ["Si", -4.92, -9.78, 8.73], ["Si", -6.09, 0.61, 6.52], ["Si", -4.88, 1.29, 8.61], ["Si", -3.55, 4.91, 6.55], ["Si", -2.36, 5.51, 8.75], ["Si", -7.38, -1.33, 13.07], ["Si", -6.1, -3.43, 10.78], ["Si", -6.11, -0.87, 10.89], ["Si", -4.86, 2.88, 13.08], ["Si", -3.64, 3.58, 10.91], ["Si", -2.34, 1.43, 13.16], ["Si", -2.41, 7.07, 13.06], ["Si", -1.19, 4.97, 10.91], ["Si", -6.12, -4.99, 15.25], ["Si", -0.01, 5.59, 13.05], ["Si", -4.87, -1.41, 17.41], ["Si", -3.55, -3.57, 15.36], ["Si", -3.58, -0.83, 15.24], ["Si", -2.46, -2.87, 17.46], ["Si", -1.3, 0.81, 15.29], ["Si", -1.08, 3.46, 15.14], ["Si", -4.84, -2.88, 4.39], ["Si", -4.82, 2.76, 4.29], ["Si", -3.72, 0.66, 2.13], ["Si", -2.53, 1.37, 4.21], ["Si", -7.2, -5.7, 8.56], ["Si", -6.05, -7.64, 6.53], ["Si", -6.13, -4.86, 6.54], ["Si", -4.92, -7.07, 8.63], ["Si", -4.9, -1.37, 8.71], ["Si", -8.52, 4.99, 6.63], ["Si", -13.4, -4.91, 10.83], ["Si", -7.39, 5.64, 8.73], ["Si", -12.25, -1.37, 13.06], ["Si", -11.07, -3.44, 10.86], ["Si", -11.02, -0.88, 10.91], ["Si", -9.77, -2.77, 13.03], ["Si", -9.79, 2.83, 13.1], ["Si", -8.59, 3.56, 11.02], ["Si", -7.34, 1.44, 13.07], ["Si", -7.16, 6.84, 12.94], ["Si", -6.11, 4.94, 10.89], ["Si", -6.22, 7.8, 10.95], ["Si", -4.9, 5.56, 12.97], ["Si", -9.69, -1.36, 17.39], ["Si", -8.53, -3.5, 15.25], ["Si", -8.54, -0.9, 15.24], ["Si", -7.34, -2.89, 17.41], ["Si", -7.24, 2.79, 17.36], ["Si", -6.14, 3.51, 15.25], ["Si", -4.85, 1.28, 17.55], ["Si", -9.79, 2.76, 4.35], ["Si", -3.61, 7.76, 15.21], ["Si", -7.21, 1.5, 4.45], ["Si", -12.13, -5.5, 8.65], ["Si", -11.04, -7.6, 6.5], ["Si", -10.96, -4.96, 6.49], ["Si", -9.77, -7.06, 8.68], ["Si", -9.8, -1.42, 8.73], ["Si", -8.53, -3.51, 6.56], ["Si", -8.68, -0.69, 6.65], ["Si", -7.35, -2.83, 8.67], ["Si", -1.36, -4.91, 6.61], ["Si", -12.25, 1.42, 13.07], ["Si", -0.07, -1.38, 8.77], ["Si", -9.69, 5.57, 13.15], ["Si", 2.36, 2.94, 8.74], ["Si", -8.58, 9.24, 10.76], ["Si", -13.46, -0.84, 15.25], ["Si", 0.03, -5.6, 13.09], ["Si", -10.95, 3.53, 15.22], ["Si", -9.65, 1.37, 17.56], ["Si", -8.52, 4.83, 15.27], ["Si", -7.26, 5.49, 17.41], ["Si", -5.97, 9.11, 15.23], ["Si", -10.88, -0.67, 19.51], ["Si", -14.8, -1.42, 8.82], ["Si", -8.48, 0.61, 19.65], ["Si", -12.23, -2.84, 8.71], ["Si", -12.27, 2.89, 8.73], ["Si", -10.99, 0.79, 6.5], ["Si", -11.03, 3.46, 6.55], ["Si", -9.97, 1.4, 8.6], ["Si", -9.64, 7.05, 8.57], ["Ti", -1.22, -6.31, 10.91], ["Ti", -2.45, -8.49, 8.72], ["Ti", -1.2, 2.16, 10.91], ["Ti", -2.45, -0.08, 8.7], ["Ti", -3.67, -6.32, 15.26], ["Ti", -0.04, 4.17, 8.77], ["Ti", -1.26, -2.16, 15.28], ["Ti", -2.45, -4.29, 13.14], ["Ti", -3.69, -2.08, 2.19], ["Ti", -0.04, 0.04, 13.06], ["Ti", -6.09, -10.55, 6.52], ["Ti", 2.41, 4.24, 13.07], ["Ti", -3.7, -6.31, 6.53], ["Ti", -4.9, -8.44, 4.37], ["Ti", -1.28, -2.13, 6.52], ["Ti", -2.39, -4.18, 4.42], ["Ti", 1.25, 2.13, 6.53], ["Ti", -0.01, 0.0, 4.24], ["Ti", -3.6, 6.3, 10.94], ["Ti", -4.83, 4.2, 8.76], ["Ti", -6.15, -2.15, 15.3], ["Ti", -7.31, -4.22, 13.08], ["Ti", -3.68, 2.06, 15.23], ["Ti", -4.88, -0.03, 13.08], ["Ti", -1.2, 6.32, 15.25], ["Ti", -2.39, 4.2, 13.03], ["Ti", -8.56, -6.28, 6.52], ["Ti", -4.94, -4.2, 17.37], ["Ti", -6.08, -2.15, 6.58], ["Ti", -7.35, -4.26, 4.38], ["Ti", -3.66, 2.11, 6.5], ["Ti", -4.86, 0.01, 4.33], ["Ti", -6.1, -6.32, 10.87], ["Ti", -7.3, -8.42, 8.73], ["Ti", -3.67, -2.08, 10.84], ["Ti", -4.89, -4.24, 8.69], ["Ti", -10.96, -2.12, 15.18], ["Ti", -12.24, -4.19, 13.05], ["Ti", -8.56, 2.12, 15.27], ["Ti", -9.79, -0.06, 13.08], ["Ti", -6.09, 6.3, 15.22], ["Ti", -7.31, 4.18, 13.08], ["Ti", -8.52, -2.1, 19.55], ["Ti", -4.85, 8.38, 13.04], ["Ti", -10.98, -2.13, 6.54], ["Ti", -7.37, -0.06, 17.48], ["Ti", -8.6, 2.08, 6.5], ["Ti", -4.93, 4.16, 17.48], ["Ti", -6.16, 6.34, 6.48], ["Ti", -7.32, 4.24, 4.29], ["Ti", -8.54, -2.12, 10.87], ["Ti", -9.83, -4.18, 8.63], ["Ti", -6.06, 2.13, 10.96], ["Ti", -7.27, -0.09, 8.66], ["Ti", 1.19, -2.13, 10.86], ["Ti", -12.24, 4.14, 13.08], ["Ti", -8.66, 10.58, 15.23], ["Ti", -9.85, 8.5, 13.04], ["Ti", -11.03, 2.07, 19.62], ["Ti", -12.29, 0.01, 17.5], ["Ti", -13.39, 2.11, 6.58], ["Ti", -9.82, 4.17, 17.39], ["Ti", -11.02, 6.34, 6.6], ["Ti", -7.29, 8.4, 17.44], ["Ti", -13.45, -2.14, 10.87], ["Ti", -14.66, -4.16, 8.7], ["Ti", -11.01, 2.08, 10.9], ["Ti", -12.15, -0.01, 8.7], ["Ti", -8.53, 6.32, 10.88], ["Ti", -9.77, 4.21, 8.67], ["Sb", -1.29, 0.78, 6.49], ["Sb", -3.65, -7.68, 10.94], ["Sb", -1.28, -3.47, 10.88], ["Sb", 1.09, -0.7, 15.42], ["Sb", -6.03, 3.53, 6.46], ["Sb", -9.82, -5.62, 13.15], ["Sb", -8.5, -4.93, 10.75], ["Sb", -4.85, -2.88, 13.1], ["Sb", -3.64, 0.77, 10.9], ["Sb", -7.33, -1.36, 4.39], ["Sb", -8.52, -9.13, 6.46], ["Sb", -8.58, 0.69, 10.84], ["Sb", -6.1, 0.69, 15.29], ["Sb", -3.63, 4.96, 15.26], ["Sb", -7.38, 2.79, 8.79], ["Sb", -13.5, 0.72, 10.83], ["Sb", -11.05, 4.87, 10.87], ["Sb", -10.96, 7.73, 10.81], ["Sb", -7.33, 9.83, 13.05], ["Sb", -10.99, 0.72, 15.31], ["Sb", -9.79, 6.99, 17.45], ["Sb", -8.48, 7.7, 15.12], ["Sb", -7.39, 11.33, 17.42], ["Sb", -9.7, 5.58, 4.4], ["Sb", -13.47, -0.75, 6.55]]}, "notes_on_the_results": {"doubts": ["In r²SCAN, PBEsol and LDA a higher range of η moves the value by over 20%."]}, "run_times": ["relaxations with the learned potential PET-MAD, and not DFT, 4 runs (210 atoms): 23 to 32 s each on 4 vCPUs (Intel Xeon).", "PBEsol relaxation, in VASP, 4 runs (210 atoms): 601 to 3,266 s each on 32 vCPUs (AMD EPYC, Intel Xeon).", "r²SCAN single point with optical matrix elements, in VASP, 6 runs (210 atoms): 2,737 to 5,176 s each on 32 vCPUs (AMD EPYC, Intel Xeon).", "PBEsol single point with optical matrix elements, in VASP, 6 runs (210 atoms): 1,251 to 3,013 s each on 32 vCPUs (AMD EPYC).", "LDA single point with optical matrix elements, in VASP, 6 runs (210 atoms): 875 to 3,047 s each on 32 vCPUs (AMD EPYC, Intel Xeon)."]}